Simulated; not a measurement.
{"material": "amorphous SiO₂/largely crystalline HfO₂ with an oxide layer of 50% Al and 50% Ta", "family": "dipole layers between amorphous silica and largely crystalline hafnia", "design": {"dopant": "Ta", "codopant": "Al", "share": 50}, "added_cations_1e14_per_cm2": {"Al": 3.63, "Ta": 3.63}, "method": "Learned potentials made this structure. NEP89 quenched the two films, and PET-MAD relaxed them, and then, with every mass set to 25 u, melted the middle of the stack at 5000 K, held it at 3200 K for 4.5 ps, cooled it to 1400 K in 9 ps and then to 100 K, and relaxed it. r²SCAN at 500 eV (PAW, Γ point, dipole correction) then relaxed it for up to 12 steps, towards 0.12 eV/Å. Atoms tagged 0 stayed where the potentials put them, and those tagged 2 moved as one body. The undoped stacks' and crystalline oxides' values were calculated beforehand in the DFT code, with the same PAW files. A threshold shift is the vacuum step of a blank, which is the same stack with a layer of HfO₂, less this stack's.", "check_against_measurements": "This method missed its check: for six elements, differences between mean shifts were 0.32 V off, where 0.25 was allowed and predicting no change gives 0.44. That supports a large change's direction, and not its size. The other quantities are unchecked. Measured with Al alone, in other stacks: +40 mV for each 10¹⁴/cm² (Suarez-Segovia et al., IEEE Electron Device Letters), and +0.12 V for 0.56 nm of its oxide (Zheng et al., IEEE Transactions on Electron Devices, 2022).", "limits": "There is no silicon channel, gate metal or fixed charge, and the layer was put at the interface by hand. The potentials have no explicit long-range electrostatics. PET-MAD's energies favour large dipoles more than r²SCAN's do, so it probably exaggerates differences between layers. The slab's free faces can set its gap. The melt's height is fixed by an assumed volume for each oxide, which the added thickness mostly repeats.", "note": "This is one small glass. Its step scatters from glass to glass by 0.6 to 1.2 V, depending on the layer, so only the mean of many is a prediction. A state's shares are as the DFT code divides it among the atoms, and another division would give other shares.", "zero_of_the_shifts": "The blank only adds HfO₂ to HfO₂, which should shift nothing, yet its vacuum step lies 0.26 ± 0.05 V from that of the stack with no layer, for an unknown cause. So the zero of these shifts is unsure by about that much, and those from the blank were mostly more negative than the measured ones.", "threshold_shift_of_all_cells_V": {"mean": 0.101, "standard_error": 0.066, "cells": 125, "mean_from_the_stack_with_no_layer": 0.368}, "r2SCAN": {"vacuum_step_hafnia_less_silica_eV": -2.126, "slab_gap_eV": 3.669, "highest_filled_state_shares": {"O": 0.96, "Si": 0.03, "Hf": 0.0, "Ta": 0.0, "Al": 0.01}, "lowest_empty_state_shares": {"O": 0.39, "Si": 0.0, "Hf": 0.18, "Ta": 0.42, "Al": 0.0}, "threshold_shift_V": 1.16, "largest_force_left_eV_per_angstrom": 0.113, "dopants": {"Al": {"effective_coordination_number": 3.84, "oxygen_bond_angstrom": 1.761, "share_of_its_oxygens_on_Si": 0.44, "share_of_its_oxygens_on_Hf": 0.5}, "Ta": {"effective_coordination_number": 4.67, "oxygen_bond_angstrom": 1.92, "share_of_its_oxygens_on_Si": 0.05, "share_of_its_oxygens_on_Hf": 0.84}}, "Si_O_Si_bridges": 42, "oxygens_on_one_Si": 12, "O_O_bonds": 0}, "HSE06_on_that_structure": {"vacuum_step_hafnia_less_silica_eV": -2.242, "slab_gap_eV": 4.83}, "structure_from_the_learned_potentials": {"cell_angstrom": [10.5, 10.5, 29.0], "elements": "O Si Si Si O O O Si O O O O O O O Si O O Si Si O O Si O O Si O O Si O Si O Si O Si O O O Si O O O O O Si Si O O O Si O O O O Si O O Si O O O O O Si O Si O Si Si Si O O O O Hf O O O Hf Hf O Hf O Hf Hf O O Hf O O O O Hf O O O O Hf Hf O O O Hf O O Hf O O O O Hf O Hf Hf O O Hf Hf Hf O O O O O O O O O Hf O O Hf Hf Hf Hf O O O O Hf O O O O Ta O O O O Ta O O Ta O O Al O O O Ta O Al Al O O O O Al", "tags": "000101011001010100111011011100010111100000010000100101010111101011000101121212111112222212121112122222221121222112121211212212111121221211222111111111111111111111111111", "positions_angstrom": [[7.743, 0.365, 5.543], [9.655, 6.299, 8.162], [7.18, 1.645, 6.418], [8.039, 6.554, 10.85], [1.966, 5.513, 5.745], [2.774, 3.837, 9.721], [10.245, 7.582, 7.377], [1.461, 9.007, 10.095], [1.826, 3.542, 12.167], [6.762, 8.245, 5.348], [7.498, 1.3, 7.996], [0.25, 10.12, 10.294], [8.402, 5.485, 7.511], [1.123, 0.446, 13.351], [0.429, 5.288, 8.083], [5.102, 0.26, 13.705], [3.124, 0.401, 6.769], [3.268, 7.054, 7.507], [1.192, 6.415, 11.399], [3.032, 4.25, 11.287], [6.895, 7.687, 10.553], [9.973, 4.476, 5.791], [5.609, 6.758, 10.939], [4.94, 7.255, 12.275], [5.882, 6.712, 7.336], [0.299, 3.693, 11.576], [3.633, 10.41, 13.174], [7.287, 10.433, 10.136], [1.796, 0.036, 7.639], [5.55, 1.588, 6.218], [4.544, 6.226, 8.094], [0.985, 7.48, 10.164], [3.195, 3.532, 8.186], [9.018, 6.602, 9.6], [0.972, 10.361, 14.871], [10.095, 2.621, 15.118], [9.623, 3.712, 12.645], [1.057, 1.199, 8.534], [6.973, 10.341, 8.545], [4.412, 6.795, 5.209], [4.245, 4.676, 7.711], [9.366, 8.758, 5.357], [4.045, 2.17, 8.294], [2.712, 5.843, 11.388], [7.913, 9.271, 5.938], [8.308, 4.665, 6.114], [7.144, 5.593, 5.31], [2.264, 9.379, 8.685], [4.498, 3.932, 11.834], [2.872, 6.86, 5.929], [5.365, 10.351, 8.187], [2.321, 9.145, 11.476], [7.734, 9.245, 7.586], [2.193, 1.135, 11.056], [6.051, 6.814, 5.724], [10.48, 2.454, 10.55], [7.751, 3.126, 6.088], [7.215, 0.96, 11.422], [4.889, 1.454, 14.75], [6.698, 5.394, 11.113], [5.978, 0.49, 12.383], [1.903, 3.441, 7.174], [8.778, 6.519, 12.227], [0.908, 4.65, 6.651], [0.28, 5.157, 10.905], [2.32, 0.061, 12.279], [0.64, 10.018, 6.668], [0.274, 8.526, 6.177], [4.538, 0.976, 7.336], [0.826, 1.161, 10.129], [1.712, 7.989, 5.539], [8.509, 0.96, 12.434], [7.786, 8.692, 16.563], [2.145, 5.766, 21.97], [4.782, 2.269, 19.592], [10.118, 2.27, 21.763], [4.632, 6.991, 16.173], [2.146, 9.266, 21.973], [2.104, 4.012, 18.432], [4.656, 5.797, 19.732], [8.23, 8.729, 19.328], [10.082, 2.466, 19.666], [5.836, 0.576, 20.129], [3.611, 9.265, 23.37], [6.276, 0.522, 22.268], [7.391, 2.273, 21.971], [4.863, 5.771, 21.786], [6.276, 7.52, 22.269], [2.566, 9.286, 18.056], [4.906, 0.519, 23.743], [3.238, 5.705, 17.982], [7.722, 4.022, 23.787], [10.046, 9.038, 19.657], [6.078, 4.016, 20.067], [0.874, 7.634, 20.074], [7.388, 9.271, 21.973], [7.511, 1.21, 15.183], [3.611, 2.264, 23.37], [8.868, 2.27, 23.351], [10.16, 7.52, 23.718], [7.72, 0.523, 23.786], [10.117, 5.769, 21.763], [3.61, 5.765, 23.368], [4.863, 9.27, 21.787], [3.477, 7.501, 19.76], [2.06, 0.691, 18.2], [2.463, 7.514, 23.786], [0.361, 0.46, 19.612], [2.463, 4.015, 23.786], [4.907, 7.516, 23.743], [1.031, 0.515, 22.251], [4.656, 4.287, 15.495], [2.001, 7.396, 18.354], [1.031, 4.015, 22.248], [1.583, 6.725, 16.151], [2.463, 0.515, 23.791], [5.188, 7.509, 14.24], [8.868, 5.769, 23.35], [8.699, 2.432, 13.762], [3.549, 4.042, 19.871], [10.162, 4.017, 23.719], [0.652, 2.411, 17.895], [10.159, 0.52, 23.719], [4.907, 4.019, 23.744], [8.399, 6.116, 17.846], [4.864, 2.272, 21.787], [3.253, 2.288, 18.066], [9.903, 10.253, 15.333], [4.492, 9.386, 19.713], [5.987, 7.504, 20.141], [2.146, 2.264, 21.972], [6.872, 7.798, 18.22], [1.031, 7.516, 22.248], [8.867, 9.269, 23.351], [6.036, 2.855, 15.488], [7.39, 5.77, 21.971], [0.897, 3.799, 20.102], [10.5, 8.233, 17.741], [7.721, 7.52, 23.785], [6.276, 4.021, 22.269], [10.116, 9.27, 21.763], [0.611, 5.554, 18.11], [3.299, 0.574, 19.81], [1.71, 8.963, 14.872], [7.131, 4.249, 18.133], [4.672, 6.484, 9.672], [9.607, 6.57, 15.136], [8.533, 3.4, 19.086], [6.844, 3.406, 13.629], [3.406, 5.592, 15.899], [6.815, 6.557, 14.346], [5.861, 2.804, 17.798], [9.985, 6.572, 16.962], [7.591, 3.947, 16.38], [8.315, 8.738, 13.728], [1.596, 7.317, 14.385], [5.772, 9.466, 14.506], [0.858, 6.995, 12.868], [1.644, 0.898, 16.021], [8.053, 9.84, 15.146], [5.467, 9.137, 18.07], [0.978, 2.605, 16.057], [6.218, 3.764, 11.924], [5.975, 5.827, 18.185], [3.194, 6.46, 14.206], [2.053, 3.988, 16.288], [6.911, 2.485, 10.993], [8.438, 6.969, 13.843]]}, "structure_after_r2SCAN": {"cell_angstrom": [10.5, 10.5, 29.0], "elements": "O Si Si Si O O O Si O O O O O O O Si O O Si Si O O Si O O Si O O Si O Si O Si O Si O O O Si O O O O O Si Si O O O Si O O O O Si O O Si O O O O O Si O Si O Si Si Si O O O O Hf O O O Hf Hf O Hf O Hf Hf O O Hf O O O O Hf O O O O Hf Hf O O O Hf O O Hf O O O O Hf O Hf Hf O O Hf Hf Hf O O O O O O O O O Hf O O Hf Hf Hf Hf O O O O Hf O O O O Ta O O O O Ta O O Ta O O Al O O O Ta O Al Al O O O O Al", "tags": "000101011001010100111011011100010111100000010000100101010111101011000101121212111112222212121112122222221121222112121211212212111121221211222111111111111111111111111111", "positions_angstrom": [[7.743, 0.365, 5.543], [9.655, 6.299, 8.162], [7.18, 1.645, 6.418], [8.008, 6.506, 10.823], [1.966, 5.513, 5.745], [2.754, 3.795, 9.718], [10.245, 7.582, 7.377], [1.448, 8.945, 10.052], [1.822, 3.499, 12.166], [6.762, 8.245, 5.348], [7.498, 1.3, 7.996], [0.258, 10.069, 10.282], [8.402, 5.485, 7.511], [1.126, 0.332, 13.276], [0.429, 5.288, 8.083], [5.089, 0.18, 13.634], [3.124, 0.401, 6.769], [3.268, 7.054, 7.507], [1.173, 6.351, 11.316], [3.02, 4.207, 11.273], [6.891, 7.672, 10.577], [9.973, 4.476, 5.791], [5.597, 6.745, 10.919], [4.914, 7.222, 12.252], [5.882, 6.712, 7.336], [0.299, 3.636, 11.561], [3.637, 10.22, 13.143], [7.294, 10.401, 10.129], [1.796, 0.036, 7.639], [5.55, 1.588, 6.218], [4.544, 6.226, 8.094], [0.974, 7.417, 10.084], [3.195, 3.532, 8.186], [9.006, 6.596, 9.596], [0.945, 10.239, 14.784], [10.092, 2.501, 15.043], [9.618, 3.67, 12.623], [1.057, 1.199, 8.534], [6.973, 10.341, 8.545], [4.412, 6.795, 5.209], [4.245, 4.676, 7.711], [9.366, 8.758, 5.357], [4.045, 2.17, 8.294], [2.698, 5.799, 11.347], [7.913, 9.271, 5.938], [8.308, 4.665, 6.114], [7.144, 5.593, 5.31], [2.264, 9.379, 8.685], [4.484, 3.89, 11.825], [2.872, 6.86, 5.929], [5.365, 10.351, 8.187], [2.322, 9.043, 11.423], [7.734, 9.245, 7.586], [2.234, 1.054, 11.036], [6.051, 6.814, 5.724], [10.488, 2.371, 10.579], [7.751, 3.126, 6.088], [7.205, 0.94, 11.39], [4.818, 1.355, 14.688], [6.656, 5.36, 11.052], [5.926, 0.499, 12.312], [1.903, 3.441, 7.174], [8.738, 6.366, 12.195], [0.908, 4.65, 6.651], [0.278, 5.075, 10.839], [2.339, -0.052, 12.23], [0.64, 10.018, 6.668], [0.274, 8.526, 6.177], [4.538, 0.976, 7.336], [0.851, 1.104, 10.126], [1.712, 7.989, 5.539], [8.474, 0.902, 12.431], [7.796, 8.581, 16.426], [2.111, 5.61, 21.798], [4.774, 2.121, 19.424], [10.084, 2.115, 21.591], [4.556, 6.916, 16.094], [2.112, 9.111, 21.8], [2.085, 3.871, 18.305], [4.649, 5.642, 19.557], [8.22, 8.55, 19.19], [10.059, 2.298, 19.502], [5.84, 0.433, 19.958], [3.578, 9.109, 23.198], [6.242, 0.366, 22.096], [7.357, 2.118, 21.798], [4.829, 5.616, 21.614], [6.242, 7.364, 22.096], [2.603, 9.15, 17.936], [4.872, 0.363, 23.57], [3.216, 5.563, 17.857], [7.688, 3.866, 23.615], [10.026, 8.902, 19.493], [6.065, 3.883, 19.898], [0.859, 7.504, 19.92], [7.354, 9.116, 21.801], [7.474, 1.123, 15.103], [3.577, 2.109, 23.198], [8.834, 2.115, 23.179], [10.126, 7.365, 23.545], [7.686, 0.368, 23.614], [10.083, 5.614, 21.591], [3.576, 5.61, 23.196], [4.829, 9.115, 21.615], [3.464, 7.349, 19.631], [2.064, 0.55, 18.065], [2.429, 7.359, 23.614], [0.38, 0.307, 19.477], [2.43, 3.86, 23.614], [4.873, 7.361, 23.571], [0.998, 0.36, 22.079], [4.662, 4.21, 15.377], [2.007, 7.271, 18.224], [0.997, 3.86, 22.076], [1.54, 6.572, 16.027], [2.429, 0.359, 23.619], [5.154, 7.463, 14.203], [8.834, 5.614, 23.178], [8.671, 2.401, 13.719], [3.537, 3.891, 19.73], [10.128, 3.861, 23.547], [0.65, 2.267, 17.755], [10.125, 0.364, 23.546], [4.873, 3.863, 23.572], [8.395, 5.968, 17.714], [4.83, 2.116, 21.615], [3.251, 2.147, 17.914], [9.882, 10.174, 15.255], [4.474, 9.232, 19.535], [5.971, 7.352, 19.965], [2.112, 2.108, 21.8], [6.866, 7.647, 18.054], [0.997, 7.361, 22.076], [8.833, 9.114, 23.178], [5.995, 2.739, 15.394], [7.356, 5.615, 21.799], [0.871, 3.622, 19.951], [10.505, 8.109, 17.597], [7.687, 7.364, 23.613], [6.242, 3.865, 22.097], [10.082, 9.114, 21.591], [0.6, 5.416, 17.997], [3.31, 0.443, 19.663], [1.66, 8.83, 14.811], [7.147, 4.128, 17.974], [4.651, 6.505, 9.664], [9.584, 6.411, 15.023], [8.52, 3.247, 18.939], [6.806, 3.35, 13.56], [3.375, 5.469, 15.771], [6.776, 6.521, 14.311], [5.859, 2.679, 17.636], [9.994, 6.439, 16.838], [7.613, 3.81, 16.227], [8.363, 8.648, 13.619], [1.56, 7.198, 14.284], [5.825, 9.405, 14.409], [0.809, 6.931, 12.772], [1.652, 0.766, 15.91], [8.029, 9.753, 15.021], [5.475, 9.0, 17.908], [0.997, 2.472, 15.933], [6.202, 3.727, 11.864], [5.955, 5.681, 18.004], [3.159, 6.346, 14.096], [2.052, 3.86, 16.16], [6.938, 2.465, 10.945], [8.406, 6.884, 13.782]]}, "run_times": ["melt and quench of 2 cells with the learned potential PET-MAD, 64 runs (168 atoms): 2,241 to 5,120 s each on 4 vCPUs (AMD EPYC, Intel Xeon).", "r²SCAN relaxation, 128 runs (168 atoms): 85 to 1,260 s each on 16 vCPUs (AMD EPYC, Intel Xeon).", "HSE06 single point, 3 runs (168 atoms): 426 to 1,190 s each on 16 vCPUs (AMD EPYC, Intel Xeon)."]}